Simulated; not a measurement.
{"series": "Br atoms through sheets with one chalcogen vacancy in the upper face", "what_changes": "the sheet", "about": "These values are gathered from the members' own records, and the series may have further members that aren't given here. A pair of members is compared in the methods that have both. The methods disagree on it if two put it in opposite orders, each by more than any stated margin, and it's otherwise too close to tell if one is within that margin. Signs are counted likewise. A percentage is null where the mean size is within the margin. Agreement between methods doesn't show that they're right.", "quantities": [{"quantity": "the barrier for one neutral atom to pass through, from where it lands on the upper face (0 where it falls into the opening; a low one can hide a deep trap, as it leaves out the energy to get away), in eV", "methods_and_checks": ["Plane-wave PAW DFT in VASP 6.6.1, on a neutral, free-standing sheet. r²SCAN+rVV10 (in TaS₂ and NbS₂, rev-vdW-DF2) relaxed the minima and paths, which the learned potential PET-MAD-S 1.6 proposed, and the other functionals are single points at its structures. Energies are static, with no zero-point terms. This kind missed its only measured barrier: r²SCAN+rVV10 gives 4.2 eV for H through flat graphene, four times the 1.0 eV that one lab infers for it (Sun et al., arXiv:1912.09220), perhaps of another process. H's binding to graphene is within 3% of a value inferred from its lifetime on graphite, and Si's bond in graphene's vacancy within 4% of its imaged length. Six of seven observed sites or moments are right. The exception is H on h-BN, which is seen on B in a thin film, and here rests unbonded. Nothing is checked for the chalcogenides, or for a barrier at a defect. The search can miss a lower path or minimum. Two random cases that were searched again, harder and from another seed, gave the same within 1 meV, which is too few to say how often. The cell's size is still untested for atoms. The other functionals are at the main one's lattice constant, so part of their spread is strain. In graphene and h-BN, RPBE gains about 0.8 eV for each Å by which the sheet's bonds lengthen in all, which can be most of a low barrier, and rev-vdW-DF2 a third of that. "], "members": [{"member": "monolayer 1H-MoS₂", "note": "In r²SCAN+rVV10 the top lies 5.5 eV over the free atom, so a landed atom leaves the sheet more easily than it passes, unless leaving has as high a barrier, which wasn't calculated.", "r²SCAN+rVV10": 8.19, "HSE06+D3(BJ)": 8.15, "rev-vdW-DF2": 7.74, "RPBE+D3(0)": 7.94}, {"member": "monolayer 1H-WSe₂", "note": "In r²SCAN+rVV10 the top lies 5.0 eV over the free atom, so a landed atom leaves the sheet more easily than it passes, unless leaving has as high a barrier, which wasn't calculated. From above the atom first stopped at a height of 1.9 Å, but a way with no hump of over 0.1 eV leads on from there to a minimum that is 0.13 eV lower, in r²SCAN+rVV10 on the quicker settings. So that minimum is taken as the landing. Another proposed path gave no reliable top, and could be lower.", "r²SCAN+rVV10": 7.42, "HSE06+D3(BJ)": 7.69, "rev-vdW-DF2": 6.94, "RPBE+D3(0)": 7.02}, {"member": "monolayer 1H-WS₂", "note": "In r²SCAN+rVV10 the top lies 6.4 eV over the free atom, so a landed atom leaves the sheet more easily than it passes, unless leaving has as high a barrier, which wasn't calculated.", "r²SCAN+rVV10": 8.67, "HSE06+D3(BJ)": 8.7, "rev-vdW-DF2": 8.26, "RPBE+D3(0)": 8.5}], "agreement": {"margin": 0.1, "all methods": {"on_each_member's_sign": {"agree": 3, "disagree": 0}, "on_each_pair's_order": {"agree": 3, "disagree": 0}}, "HSE06+D3(BJ) against r²SCAN+rVV10": {"on_each_member's_sign": {"agree": 3, "disagree": 0}, "on_each_pair's_order": {"agree": 3, "disagree": 0}, "mean_difference": 0.0867, "mean_absolute_difference_as_percent_of_the_mean_size": 1.4, "mean_absolute_difference_in_changes_between_members_as_percent_of_their_mean_size": 24.8}, "rev-vdW-DF2 against r²SCAN+rVV10": {"on_each_member's_sign": {"agree": 3, "disagree": 0}, "on_each_pair's_order": {"agree": 3, "disagree": 0}, "mean_difference": -0.447, "mean_absolute_difference_as_percent_of_the_mean_size": 5.5, "mean_absolute_difference_in_changes_between_members_as_percent_of_their_mean_size": 5.6}, "RPBE+D3(0) against r²SCAN+rVV10": {"on_each_member's_sign": {"agree": 3, "disagree": 0}, "on_each_pair's_order": {"agree": 3, "disagree": 0}, "mean_difference": -0.273, "mean_absolute_difference_as_percent_of_the_mean_size": 3.4, "mean_absolute_difference_in_changes_between_members_as_percent_of_their_mean_size": 18.4}}}, {"quantity": "the atom's binding energy in the deepest minimum that was found at the opening with the sheet's atoms in their places, from the free atom (positive where it binds), in eV", "methods_and_checks": ["Plane-wave PAW DFT in VASP 6.6.1, on a neutral, free-standing sheet. r²SCAN+rVV10 (in TaS₂ and NbS₂, rev-vdW-DF2) relaxed the minima and paths, which the learned potential PET-MAD-S 1.6 proposed, and the other functionals are single points at its structures. Energies are static, with no zero-point terms. This kind missed its only measured barrier: r²SCAN+rVV10 gives 4.2 eV for H through flat graphene, four times the 1.0 eV that one lab infers for it (Sun et al., arXiv:1912.09220), perhaps of another process. H's binding to graphene is within 3% of a value inferred from its lifetime on graphite, and Si's bond in graphene's vacancy within 4% of its imaged length. Six of seven observed sites or moments are right. The exception is H on h-BN, which is seen on B in a thin film, and here rests unbonded. Nothing is checked for the chalcogenides, or for a barrier at a defect. The search can miss a lower path or minimum. Two random cases that were searched again, harder and from another seed, gave the same within 1 meV, which is too few to say how often. The cell's size is still untested for atoms. The other functionals are at the main one's lattice constant, so part of their spread is strain. In graphene and h-BN, RPBE gains about 0.8 eV for each Å by which the sheet's bonds lengthen in all, which can be most of a low barrier, and rev-vdW-DF2 a third of that. "], "members": [{"member": "monolayer 1H-MoS₂", "r²SCAN+rVV10": 2.7, "HSE06+D3(BJ)": 3.15, "rev-vdW-DF2": 2.64, "RPBE+D3(0)": 2.34}, {"member": "monolayer 1H-WSe₂", "note": "Another proposed path gave no reliable top, and could be lower.", "r²SCAN+rVV10": 2.46, "HSE06+D3(BJ)": 2.9, "rev-vdW-DF2": 2.44, "RPBE+D3(0)": 2.05}, {"member": "monolayer 1H-WS₂", "r²SCAN+rVV10": 2.31, "HSE06+D3(BJ)": 2.72, "rev-vdW-DF2": 2.31, "RPBE+D3(0)": 1.97}], "agreement": {"margin": 0.1, "all methods": {"on_each_member's_sign": {"agree": 3, "disagree": 0}, "on_each_pair's_order": {"agree": 2, "disagree": 0, "too_close_to_tell": 1}}, "HSE06+D3(BJ) against r²SCAN+rVV10": {"on_each_member's_sign": {"agree": 3, "disagree": 0}, "on_each_pair's_order": {"agree": 3, "disagree": 0}, "mean_difference": 0.433, "mean_absolute_difference_as_percent_of_the_mean_size": 17.4, "mean_absolute_difference_in_changes_between_members_as_percent_of_their_mean_size": 10.3}, "rev-vdW-DF2 against r²SCAN+rVV10": {"on_each_member's_sign": {"agree": 3, "disagree": 0}, "on_each_pair's_order": {"agree": 3, "disagree": 0}, "mean_difference": -0.0267, "mean_absolute_difference_as_percent_of_the_mean_size": 1.1, "mean_absolute_difference_in_changes_between_members_as_percent_of_their_mean_size": 15.4}, "RPBE+D3(0) against r²SCAN+rVV10": {"on_each_member's_sign": {"agree": 3, "disagree": 0}, "on_each_pair's_order": {"agree": 2, "disagree": 0, "too_close_to_tell": 1}, "mean_difference": -0.37, "mean_absolute_difference_as_percent_of_the_mean_size": 14.9, "mean_absolute_difference_in_changes_between_members_as_percent_of_their_mean_size": 17.9}}}]}